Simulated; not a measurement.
{"formula": "HfZr2N", "space_group": "Immm", "property": "optical response and colour of a metal", "method": {"name": "r²SCAN", "program": "dft", "known_error": "In our tests on 21 metals, its reflectance near 633 nm missed the measured one by 4 percentage points in the median, but by 19 to 28 in copper, TiN and AuAl₂, and in an earlier test by 38 in VN."}, "notes": ["The spectrum is that of independent particles, without local fields or spin–orbit coupling. The free electrons' damping isn't calculated, but taken as 0.1 eV. The transitions between bands are smeared by 0.1 eV, and their lifetimes, which would smooth peaks and dips, are left out.", "A reflectance is a flat surface's at normal incidence, and the colour is that of its mirror reflection in daylight. They and ε are means over polarisations. The film is free-standing and has that mean ε, and the sunlight is AM1.5G. The sphere is far smaller than the wavelength, and a value for a range is a mean over photon energy.", "The lowest plasmon is taken as the first energy at which ε₁ rises through zero with an ε₂ under 2, or under 5 if that zero is sharp. The strongest peak of energy loss can lie far higher. Over 8 eV ε₁ often grazes zero, so the plasmon can be many eV wide, and another zero could have counted. Its energy hasn't been tested against measurement."], "caution": "The crystal's structure or ground state is in some doubt; see the notes after the results.", "structure": {"cell": {"a": 3.35, "b": 4.384, "c": 9.868}, "sites": [["Hf", "2a", 0, 0, 0], ["Zr", "4i", 0, 0, 0.3449], ["N", "2d", 0.5, 0, 0.5]], "relaxed_in": "r²SCAN", "starting_structure": "a calculated one from the Alexandria database"}, "values": {"unscreened_plasma_energy_of_free_electrons_eV": 3.71, "least_unscreened_plasma_energy_over_polarisations_eV": 2.74, "polarisation_of_plasmon_and_onset": "along a", "lowest_plasmon_eV": 15.86, "interband_onset_eV": null, "reflectance_percent": {"450 nm": 49, "550 nm": 53, "633 nm": 55, "650 nm": 55}, "permittivity_at_633_nm": {"ε1": -0.59, "ε2": 21}, "interband_ε2": {"0.5 eV": 22, "0.75 eV": 23, "1 eV": 30, "1.25 eV": 31, "1.5 eV": 25, "2 eV": 21, "3 eV": 12, "5 eV": 6.5}, "plasmonic_quality_−ε1/ε2_at_633_nm": 0.03, "colour_CIELAB": {"L*": 78, "a*": 1, "b*": 4, "C*": 4}, "sunlight_absorbed_by_an_opaque_piece_percent": 45, "daylight_through_a_10_nm_film_percent": 25, "width_of_hyperbolic_range_eV": 0.16, "absorption_of_a_small_sphere_in_water_um2_per_um3": {"400 to 700 nm": 16, "700 to 1350 nm": 5.2}, "mean_interband_ε2_from_800_to_2500_nm": 27}, "ground_state": {"method": "r²SCAN", "program": "dft", "energy_above_hull_meV_per_atom": 31, "magnetic_order": "none"}, "notes_on_the_results": {"notes": ["The free electrons' plasma energy is 3.71 eV (5.0 along a, 2.7 along b and 3.0 along c). The plasmon is given for light polarised along a, where the crystal conducts best. That polarisation's ε₁ first rises through zero at 1.44 eV, but with an ε₂ of 16 that is too damped to count as a plasmon. The lowest zero that is sharp, or has little loss, is the plasmon at 15.86 eV.", "Up to 8 eV, the mean ε₂ of the transitions between bands has local peaks of 31 at 1.2 eV and 8.2 at 6.8 eV. For light polarised along a, the ε₂ of the transitions between bands is already over 1 at 0.3 eV, the lowest energy that is looked at, so no onset is given. A clear window, in which it stays under 1 just above the plasmon, is looked for only where the plasmon lies under 5 eV.", "At 633 nm, by axis, ε is 2.4 + 17i along a, 1.1 + 20i along b and −5.2 + 27i along c. Depending on the polarisation, it reflects 49% along a, 53% along b and 62% along c, a contrast of 13 points.", "The absorption of a small sphere of it in water has no strong, clear peak between 0.5 and 5 eV, but rises to 60 μm² per μm³ by 5 eV. The sphere's plasmon needs ε₁ near −3.5 and a small ε₂.", "From 0.60 eV to 0.76 eV the crystal is hyperbolic: ε₁ is negative for one polarisation and positive for another, and in both larger in size than ε₂. The loss matters least at 0.65 eV, where ε is −37 + 27i along a, 23 + 17i along b and 16 + 32i along c. Its lower end is set by the positive ε₁, and just beyond it ε is 18 + 18i along b. Its upper end is set by the negative ε₁, and just beyond it ε is −22 + 22i along a.", "The remaining notes are on the crystal's structure and ground state.", "Another structure of this formula, one from Alexandria in space group Cmc2_1, lies 15 meV per atom below the crystal."]}, "run_times": {"this_property": ["r²SCAN single point with independent-particle optics (4 atoms, 960 k-points, 37 empty bands): 9.6 min on 4 vCPUs (AMD EPYC)."]}}